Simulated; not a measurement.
{"formula": "Ba8Bi4OF2", "space_group": "I4/mmm", "property": "refractive index and optical absorption", "method": {"name": "r²SCAN+rVV10 by independent particles, moved to HSE06's gap, without excitons, local fields, phonons or spin–orbit coupling", "program": "dft", "known_error": "In our test on PbTe, whose gap spin–orbit coupling nearly closes, this method falsely made it a solar cell of 28% efficiency."}, "notes": ["If p, d or f levels of Bi form a band edge, spin–orbit coupling mixes them, which can brighten a weak or forbidden transition, though not one that parity forbids, and can shrink the spread between polarisations.", "The onsets share the error of HSE06's gap. In our tests on 56 compounds of Tl, Pb or Bi, HSE06 without spin–orbit coupling missed the measured gap by 0.5 eV on average, and was usually too wide.", "Coordinates of k are in the reciprocal axes of the conventional cell.", "The remaining notes are on the crystal's structure and ground state.", "Without spin–orbit coupling, the gap in r²SCAN+rVV10 of a compound of Pb, Bi or Po can be far wider than the real one, as it is in PbTe and Bi₂Te₃.", "With spin–orbit coupling a gap in r²SCAN+rVV10 is usually too narrow, so it needn't be nearer the real one than the gap without."], "caution": "Some of these results are doubtful; see the notes after them.", "values": {"refractive_index_at_long_wavelengths": 2.81, "electronic_permittivity": 7.89, "refractive_index_at_589_nm": 3.33, "refractive_index_at_589_nm_by_polarisation": {"across c": 3.32, "along c": 3.36}, "birefringence_at_long_wavelengths": 0.105, "birefringence_at_589_nm": 0.037, "abbe_number": null, "onset_of_direct_absorption_at_1_per_μm_eV": 1.32, "onset_above_band_gap_eV": 0.35, "onset_of_direct_absorption_at_10_per_μm_eV": 2.23, "direct_absorption_at_589_nm_per_μm": 8.4, "efficiency_of_an_ideal_solar_cell_0.5_μm_thick_by_direct_absorption_percent": 22.0}, "structure": {"cell": {"a": 5.23, "c": 38.302}, "sites": [["Ba", "4c", 0, 0.5, 0], ["Ba", "4d", 0, 0.5, 0.25], ["Ba", "4e", 0, 0, 0.0836], ["Ba", "4e", 0, 0, 0.3404], ["Bi", "4e", 0, 0, 0.1787], ["Bi", "4e", 0, 0, 0.4329], ["O", "2a", 0, 0, 0], ["F", "4e", 0, 0, 0.2714]], "relaxed_in": "r²SCAN+rVV10", "starting_structure": "a calculated one, made by putting other elements into a structure from the Materials Project or the Crystallography Open Database and relaxing it with the learned potential PET-OMat"}, "ground_state": {"method": "r²SCAN+rVV10", "program": "dft", "energy_above_hull_meV_per_atom": 7, "magnetic_order": "none"}, "notes_on_the_results": {"notes": ["Spin–orbit coupling takes much of HSE06's gap, so this spectrum, which lacks it, may be far from the real one.", "Every transition is moved up by 0.45 eV, which makes the least direct gap 0.97 eV, as in HSE06. That is also its band gap.", "The transition across r²SCAN+rVV10's least direct gap, at the zone-boundary point k = (0, 0, 1), is forbidden or nearly so: its Kane energy 2|p|²/m is under 0.01 eV. The first transition at that point whose mean Kane energy is 1 eV or more lies 0.33 eV higher.", "Direct absorption that is under 1 per μm, but can still matter in a thick piece, begins at the least direct gap of 0.97 eV.", "Some polarisation reaches 1 per μm at 1.31 eV, and at 1.82 eV all of them do, a spread of 0.51 eV. By axis, it is first reached at 1.31 eV across c and 1.82 eV along c.", "Up to 8 eV, the mean ε₂, smoothed by 0.1 eV, has peaks of 9.8 at 3.0 eV, 10 at 4.1 eV and 9.3 at 4.8 eV.", "Light of 589 nm lies above the direct gap, so the index there is the real part of a complex one, which we haven't tested and which can change fast with the wavelength. The mean index rises by 0.3459 from 656 to 486 nm, for an Abbe number of 6.7, which doesn't count, since the crystal absorbs at or near those wavelengths.", "Sunlight (AM1.5G) offers 49.8 mA/cm² above the band gap of 0.97 eV, of which a film 500 nm thick on a mirror, with no reflection at its front, absorbs 35.4. With only the radiative loss of a perfect absorber with that gap, a film's efficiency would be 22.0%.", "Spin–orbit coupling, which is left out, narrows the least direct gap by 0.59 eV, and may move the onsets by as much. The absorption at 589 nm could then be much stronger. A solar cell's efficiency could be far from this one.", "Spin–orbit coupling may invert these bands, which would make this spectrum's edge false."]}, "run_times": {"this_property": ["HSE06 single point with band energies (15 atoms, 25 k-points, bands at 1 k-point): 30 s on 16 vCPUs (AMD EPYC).", "r²SCAN+rVV10 single point with independent-particle optics, 2 runs (15 atoms, 81 k-points): 55 s (1 k-point for the optics, 66 empty bands) and 25 min (130 empty bands, k·p interpolation between the k-points) on 4 vCPUs (AMD EPYC).", "Together these used 1.8 vCPU-hours."]}}